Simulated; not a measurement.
{"formula": "Nd2MoO4(SeO3)2", "space_group": "P-1", "property": "orbital make-up of the electronic states", "method": {"name": "r²SCAN, with Löwdin's projections of the states", "program": "our DFT code", "known_error": "In our tests on 61 crystals, our DFT code and VASP agreed within 0.05 eV on a centre and 1 point on a share nine times in ten, but another choice of orbitals often changes a share by 10 to 60% of itself, and typically moves a centre by 0.1 eV, or by 0.3 for an early metal's d and 0.7 for a metal's p."}, "notes": ["Our DFT code projects the states on free atoms' orbitals, made orthogonal by Löwdin's method, and our own script averages over energy, so counts and shares are approximate.", "A shell's centre is the mean energy of the middle 80% of its filled states, over all its element's atoms, and its marks are the means around their 10% and 90% points. Its count includes its share of the bonds, so a formally empty shell has one too.", "What a shell has below the lowest energy that is counted, as in the 2s bands of N, O and F, is left out, so its count can be short.", "Energies are from the valence-band top, and states are counted down to −12 eV. A shell may have gaps between its marks, so its centre is a mean and needn't be a level. Weight in a distant band can pull a mark far out, and the centre too.", "The shares of the highest filled and the lowest empty state are means over any states that are degenerate with them. Those within 0.3 eV can differ, since a flatter band nearby can outweigh that state.", "The rest of the states lies in shells that aren't named, such as most elements' outer s, or in no orbital, as between the atoms. Most metals' empty p shells aren't projected on, so their neighbours' counts and shares take in part of that weight.", "The d shell of Nd is wide enough to take in part of the neighbours' states, so its weight in the filled states can be too high.", "These states are calculated without spin–orbit coupling, which would split Se 4p.", "The remaining notes are on the crystal's structure and ground state.", "Nd is calculated as trivalent, with its 4f electrons held in the core, so their moment and levels are left out. Its PAW file is pslibrary's, regenerated with an added f projector that was set by agreement with VASP.", "The gap in r²SCAN is usually too narrow, but the 4f levels that are left out, above all Pr's and Tb's, can really lie inside a wide gap, and make the real one narrower still."], "values": {"filled_shells": {"Nd 5d": {"electrons_per_atom": 1.1, "centre_eV": -3.42, "lower_mark_eV": -6.1, "upper_mark_eV": -1.4}, "Mo 4d": {"electrons_per_atom": 3.4, "centre_eV": -4.3, "lower_mark_eV": -5.0, "upper_mark_eV": -3.4}, "Se 4p": {"electrons_per_atom": 2.1, "centre_eV": -4.84, "lower_mark_eV": -6.1, "upper_mark_eV": -1.2}, "O 2p": {"electrons_per_atom": 4.8, "centre_eV": -2.63, "lower_mark_eV": -5.4, "upper_mark_eV": -0.9}}, "shares_within_0.3_eV_of_the_valence_band_top_percent": {"O 2p": 72, "Se 4p": 12, "Nd 5d": 2, "the rest": 14}, "shares_within_0.3_eV_of_the_conduction_band_bottom_percent": {"Mo 4d": 54, "O 2p": 32, "Nd 5d": 8, "Se 4p": 1, "the rest": 5}, "shares_of_the_highest_filled_state_percent": {"O 2p": 73, "Se 4p": 12, "Nd 5d": 2, "the rest": 12}, "shares_of_the_lowest_empty_state_percent": {"Mo 4d": 52, "O 2p": 27, "Nd 5d": 14, "Se 4p": 2, "the rest": 5}}, "structure": {"cell": {"a": 5.38, "b": 6.916, "c": 12.628, "alpha": 85.59, "beta": 83.86, "gamma": 70.03}, "sites": [["Nd", "2i", 0.0858, 0.3858, 0.3523], ["Nd", "2i", 0.1678, 0.1969, 0.048], ["Mo", "2i", 0.3633, 0.7769, 0.4405], ["Se", "2i", 0.2615, 0.9254, 0.7765], ["Se", "2i", 0.3963, 0.6038, 0.132], ["O", "2i", 0.1202, 0.7361, 0.7794], ["O", "2i", 0.1442, 0.9931, 0.9039], ["O", "2i", 0.1454, 0.6272, 0.4694], ["O", "2i", 0.1756, 0.0228, 0.3931], ["O", "2i", 0.1835, 0.665, 0.2417], ["O", "2i", 0.1852, 0.5587, 0.0467], ["O", "2i", 0.3574, 0.3434, 0.6468], ["O", "2i", 0.4148, 0.2158, 0.2029], ["O", "2i", 0.4364, 0.832, 0.0812], ["O", "2i", 0.4786, 0.7858, 0.5649]], "relaxed_in": "r²SCAN", "starting_structure": "a measured one from the Crystallography Open Database"}, "ground_state": {"method": "r²SCAN", "program": "our DFT code", "energy_above_hull_meV_per_atom": 0, "magnetic_order_without_4f_moments": "none"}, "run_times": {"this_property": ["Our DFT code, r²SCAN single point with density of states (30 atoms, 60 k-points, 495-point k-mesh for the density of states): 2.0 min on 16 vCPUs (AMD EPYC)."]}}